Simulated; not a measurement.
{"formula": "LaAg3Si2", "space_group": "C2/m", "property": "relaxed structure and formation energy", "method": {"name": "r²SCAN", "program": "dft", "known_error": "On alloys and other crystals with few anions or none in our tests, it missed measured formation enthalpies by 0.05 eV per atom and volumes by 1.5% on average. Its competing phases and elements may have used any of our builds. Put on one zero, their energies agreed within 0.13 meV per atom in nine of ten, but about one magnetic run in fifty ended in another state."}, "notes": ["A learned potential took the relaxation's first steps, and DFT finished it. No distortion of lower symmetry was looked for, except any that an order of spins or orbitals brings, so the crystal may be unstable against one.", "The hull is built from a list of measured and predicted phases of these elements, in the same method. Most of those were relaxed by a learned potential and then loosely by DFT, which in a few left the potential's cell as it was.", "In our tests the cohesive energies of 22 transition metals missed by 0.4 eV per atom on average, and a compound carries its elements' errors in proportion.", "The states at the Fermi level are averaged over about 0.1 eV.", "A label such as Ag1 counts that element's sites, in the structure's order.", "The formation energy is relative to double hcp La, fcc Ag and diamond Si.", "Our list of phases has no other structure of this formula, so none was compared."], "structure": {"cell": {"a": 15.9, "b": 4.266, "c": 7.726, "beta": 115.36}, "sites": [["La", "4i", 0.1505, 0, 0.0704], ["Ag", "4i", 0.0421, 0, 0.3698], ["Ag", "4i", 0.3165, 0, 0.5616], ["Ag", "4i", 0.3978, 0, 0.3012], ["Si", "4i", 0.1937, 0, 0.6974], ["Si", "4i", 0.4829, 0, 0.8396]], "relaxed_in": "r²SCAN", "before_relaxation": {"source": "a calculated one from the Alexandria database", "space_group": "C2/m", "cell": {"a": 15.954, "b": 4.292, "c": 7.766, "beta": 115.52}, "sites": [["La", "4i", 0.1498, 0, 0.0703], ["Ag", "4i", 0.0423, 0, 0.3701], ["Ag", "4i", 0.3165, 0, 0.562], ["Ag", "4i", 0.3958, 0, 0.2951], ["Si", "4i", 0.1948, 0, 0.7011], ["Si", "4i", 0.4828, 0, 0.8399]]}}, "values": {"formation_energy_eV_per_atom": -0.334, "energy_above_hull_meV_per_atom": 75, "cohesive_energy_eV_per_atom": 3.98, "band_gap_eV": 0.0, "states_at_fermi_level_per_eV_per_atom": 0.26, "unenhanced_sommerfeld_coefficient_mJ_per_K2_per_mol_of_atoms": 0.62, "density_g_per_cm3": 7.28, "volume_Å3_per_atom": 19.73, "magnetic_order": "none", "dimensions_of_bonding": 3, "is_polar": false, "nearest_neighbours_Å": {"Si–Si": 2.3, "Ag–Si": 2.56, "La–Si": 3.18}, "neighbours": {"La": "7 Si at 3.18 to 3.29 Å and 8 Ag at 3.39 to 3.58 Å", "Ag1": "3 Si (2 at 2.60 and 1 at 2.64 Å), 7 Ag at 2.85 to 3.14 Å and 2 La at 3.43 and 3.47 Å", "Ag2": "4 Si (1 at 2.58, 1 at 2.60 and 2 at 2.88 Å), 5 Ag (1 at 2.82, 2 at 2.86 and 2 at 2.98 Å) and 3 La (2 at 3.41 and 1 at 3.58 Å)", "Ag3": "3 Si (1 at 2.56 and 2 at 2.59 Å), 6 Ag at 2.82 to 3.38 Å and 3 La (2 at 3.39 and 1 at 3.55 Å)", "Si1": "6 Ag at 2.58 to 2.88 Å and 3 La (2 at 3.18 and 1 at 3.24 Å)", "Si2": "1 Si at 2.30 Å, 4 Ag (1 at 2.56 and 3 at 2.60 Å) and 4 La (2 at 3.28 and 2 at 3.29 Å)"}, "lowest_mixture_of_other_formulas": [{"formula": "LaAg2Si2", "space_group": "I4/mmm", "share_of_atoms": 0.833, "formation_energy_eV_per_atom": -0.491, "structure_is_from": "the Materials Project"}, {"formula": "Ag", "share_of_atoms": 0.167}], "energy_above_that_mixture_meV_per_atom": 75}, "notes_on_the_results": {"notes": ["No lower state came from starting with parallel spins.", "Its electrons could fill whole bands, but these overlap the next by at least 1.35 eV."]}, "run_times": {"relaxation_and_ground_state": ["The learned potential PET-MAD, first guess at the structure, which DFT may not use (12 atoms): 13 s on 4 vCPUs (Intel Xeon).", "r²SCAN single point, 2 runs (12 atoms): 21 s (144 k-points, light settings) and 27 s (48 k-points, spin-polarised) on 4 vCPUs (Intel Xeon).", "r²SCAN single point, 3 runs (12 atoms): from 11 s (144 k-points, spin-polarised, light settings) to 20 s (384 k-points) on 16 vCPUs (Intel Xeon), summing to 43 s.", "r²SCAN relaxation, 2 runs (12 atoms): 21 s (200 k-points, 5 steps) and 32 s (384 k-points, 4 steps) on 16 vCPUs (Intel Xeon).", "r²SCAN single point with band energies (12 atoms, 200 k-points, bands at 277 k-points): 26 s on 16 vCPUs (Intel Xeon).", "Together these used 37 vCPU-minutes."]}}